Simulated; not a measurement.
{"formula": "Ge3(PO4)F3", "space_group": "R3", "property": "second-order optical susceptibility", "method": {"name": "r²SCAN perturbation theory to third order, for the electrons at low frequency with the ions held", "program": "The DFT code, with our own scripts for the figures over directions", "known_error": "In our tests on 17 crystals with gaps over 1.5 eV in r²SCAN, a main entry was typically 15% from the one measured with infrared light and at worst 3 times it, in NaNO₂, and small entries were far rougher."}, "notes": ["The response has local fields but no excitons, and keeps r²SCAN's own gap, which is about 4.9 eV on its k-mesh, though a mesh can miss the band edges.", "d is half of χ⁽²⁾, in Voigt's notation with x along a and z along c. Symmetry, and Kleinman's at low frequency, gives the entries that aren't listed, and all change sign in the inverted crystal.", "A powder's d is Kurtz and Perry's root mean square over orientations, which ignores phase matching. The largest d is a size, without its sign.", "The remaining notes are on the crystal's structure and ground state.", "The gap in r²SCAN is typically 20 to 30% too narrow, by our tests."], "caution": "Some of these results are doubtful; see the notes after them.", "structure": {"cell": {"a": 11.607, "c": 4.557}, "sites": [["Ge", "9b", 0.1005, 0.5391, 0], ["P", "3a", 0, 0, 0.8659], ["O", "3a", 0, 0, 0.529], ["O", "9b", 0.0938, 0.9507, 0.9725], ["F", "9b", 0.1299, 0.3965, 0.0701]], "relaxed_in": "r²SCAN", "starting_structure": "a calculated one from the Open Quantum Materials Database"}, "values": {"powder_d_pm_per_V": 0.53, "largest_d_with_pump_and_harmonic_polarised_alike_pm_per_V": 0.72, "light_polarised_for_that_d": "along c", "d_pm_per_V": {"d33": -0.72, "d11": -0.56, "d31": 0.3, "d22": -0.01}, "refractive_indices_for_light_polarised": {"across c": 1.733, "along c": 1.748}, "miller_ratio_pm_per_V": 0.064}, "ground_state": {"method": "r²SCAN", "program": "dft", "energy_above_hull_meV_per_atom": 24, "magnetic_order": "none"}, "notes_on_the_results": {"notes": ["Miller's ratio is the powder's d over the cube of the mean linear susceptibility. The run bounds its own numerical error at 0.01 pm/V in an entry of d.", "A vibration at Γ is imaginary, at 50i cm⁻¹, so in r²SCAN the crystal would distort, unless zero-point motion or heat holds it. The values are for the structure as it stands.", "The remaining notes are on the crystal's structure and ground state.", "The crystal's relaxation moved far from the starting structure."]}, "run_times": {"this_property": ["r²SCAN DFPT Raman tensors and χ⁽²⁾ with their ground state (11 atoms, 20 k-points, 40-point k-mesh for the density and further k-points of its own for the field's response): 40 s on 16 vCPUs (Intel Xeon)."]}}